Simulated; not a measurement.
{"material": "amorphous La₉₅Zr₅ oxide", "nominal_atomic_percent": {"La": 37.62, "O": 60.4, "Zr": 1.98}, "how_its_cells_were_made": "The learned potential PET-MAD-S 1.6 cooled 6 melts of about 101 atoms (starting temperature 3600 to 3900 K) at 80 to 760 K/ps, with its pressure corrected to DFT's, to 45% of their starting temperature, and then to 300 K in a few ps. VASP, in r²SCAN+rVV10 without spin, then relaxed each glass's atoms and volume at 0 K. Springs kept the hot anions from pairing. So fast a quench leaves more disorder than a real glass has, and the composition may really crystallise or unmix.", "cells": 6, "density": {"method": "The volume that VASP's r²SCAN+rVV10 gave after the learned potential's quench.", "known_error": "It was 4% from the measured density (root mean square) in 45 oxide glasses and dense films.", "g_per_cm3": 6.1}, "thermal_conductivity": {"method": "Calculated by the harmonic theory of Allen and Feldman, in r²SCAN+rVV10 without spin, by our plane-wave PAW DFT code. That relaxed each cell's atoms again at its volume, to 0.003 eV/Å, and found its force constants by perturbation theory, at 500 eV and Γ. They were interpolated to 4×4×4 wavevectors, with the long-ranged forces of the Born charges. A mode's diffusivity sums its couplings to the others by the heat flux, and we gave that sum's delta function a Gaussian's standard deviation of 0.76 to 0.78 meV, which is four spacings of the lower half of the modes. The modes have Bose–Einstein statistics, and the structure is frozen at every temperature. Anharmonicity, the long free paths of sound waves, any electrons' heat and a film's interfaces are left out.", "known_error": "It usually reads low, and it failed its check on films. For about 55 bulk oxide glasses at room temperature, it gave a median 0.8 of the measured value, and 0.65 to 1.1 for eight in ten. About a quarter of those were measured as diffusivities, which we multiplied by our own heat capacities. For 19 oxide and nitride films the median was 0.8 too, but that range was 0.5 to 1.6, and it predicted the changes between one laboratory's films no better than assuming none. In–Zn and In–Ga–Zn oxides read 0.45 to 0.75, and no oxide of Hf or Zr could be checked. Other temperatures are nearly unchecked, and the cold values can be much lower still, as Si₃N₄'s was at 100 K.", "numerical_tests": "In tests on three to fourteen oxide cells each, other k-points, a higher cutoff or HSE06 moved the value at 300 K by under 2%. Twice the atoms moved Al₂O₃'s by 2%, and SiO₂'s by −1 ± 8%. VASP's force constants, with our own sum, agreed within 3% in two cells.", "cautions": ["Some of these results are doubtful; see the notes after them."], "at_300_k_w_per_m_k": 0.723, "its_standard_error_over_the_cells": 0.01, "by_cell_at_300_k_w_per_m_k": {"1": 0.691, "2": 0.72, "3": 0.738, "4": 0.769, "5": 0.713, "6": 0.705}, "thermal_diffusivity_at_300_k_mm2_per_s": 0.351, "by_temperature_w_per_m_k": {"100 K": 0.439, "150 K": 0.566, "200 K": 0.644, "250 K": 0.692, "300 K": 0.723, "400 K": 0.758, "500 K": 0.776, "600 K": 0.787}, "notes_on_the_results": {"cautions": ["In cells 3 and 4, some interpolated modes away from Γ are imaginary, and are left out."]}}, "minimum_thermal_conductivity": {"method": "Cahill and Pohl's formula, for comparison, with the speeds of sound from Voigt's averages of VASP's r²SCAN+rVV10 elastic constants. For those a learned potential proposed how the ions follow a strain.", "known_error": "For about 75 oxides and nitrides, the value at 300 K was a median 1.0 times the measured one, and 0.7 to 1.6 for eight in ten. Such cells' Young's moduli average about a fifth under the measured ones, so the speeds are probably a tenth low.", "longitudinal_and_transverse_speeds_km_per_s": [4.28, 2.15], "at_300_k_w_per_m_k": 0.67, "at_high_temperature_w_per_m_k": 0.71}, "thermodynamics": {"method": "Our harmonic sums over the same r²SCAN+rVV10 modes of our DFT code, at constant volume.", "known_error": "They weren't checked against measurements. They leave out anharmonicity, expansion, the glass transition and the configurational entropy.", "heat_capacity_j_per_g_k": {"100 K": 0.177, "150 K": 0.246, "200 K": 0.291, "250 K": 0.319, "300 K": 0.337, "400 K": 0.358, "500 K": 0.369, "600 K": 0.376}, "vibrational_entropy_at_300_k_j_per_k_and_mole_of_atoms": 27.0, "zero_point_energy_mev_per_atom": 47.4}, "vibrations": {"method": "Our sums over the same harmonic r²SCAN+rVV10 modes and Allen–Feldman diffusivities of our DFT code, with the cells pooled. A participation ratio is 1 where all atoms share a mode's energy equally.", "known_error": "They weren't checked against measurements. In four cells of various glasses, VASP's wavenumbers agreed within about 5 cm⁻¹ (root mean square). So small a cell describes the lowest band poorly, and overstates a localised mode's participation ratio.", "columns": ["per cent of the modes", "their mean diffusivity in mm²/s", "per cent of the conductivity at 300 K", "their mean participation ratio at Γ", "per cent of the infrared intensity at Γ, by the Born charges of every cell"], "by_wavenumber_per_cm": {"0 to 50": [3.5, 0.724, 8.4, 0.22, 0.3], "50 to 100": [12.7, 0.486, 20.2, 0.29, 1.7], "100 to 150": [13.6, 0.424, 18.4, 0.32, 4.8], "150 to 200": [11.9, 0.319, 11.9, 0.4, 13.0], "200 to 250": [11.3, 0.269, 9.1, 0.41, 24.0], "250 to 300": [11.5, 0.304, 10.0, 0.37, 24.8], "300 to 350": [10.6, 0.292, 8.4, 0.34, 16.2], "350 to 400": [8.0, 0.246, 5.0, 0.31, 7.4], "400 to 450": [3.3, 0.158, 1.2, 0.23, 2.3], "450 to 500": [4.5, 0.289, 2.8, 0.32, 2.2], "500 to 550": [4.9, 0.299, 2.9, 0.29, 1.8], "550 to 600": [3.0, 0.245, 1.3, 0.18, 1.1], "600 to 650": [0.8, 0.097, 0.1, 0.06, 0.4], "650 to 700": [0.2, 0.006, 0.0, 0.03, 0.1]}}, "dielectric_response": {"method": "Perturbation theory in r²SCAN+rVV10 by our DFT code, on a shifted 2×2×2 mesh, with the ions' part from the harmonic modes at Γ. One soft mode can dominate that part in a cell, so these are medians over every cell.", "known_error": "These weren't themselves checked against measurements. In 356 oxide cells both constants were a median 2% above those of a method in VASP, whose static constant erred by about 25% against measured oxides. That one was 1.6 to 1.8 times too high for five of nine films with much La or Zr, and only 0.4 to 0.6 of the four highest measured constants, those of Nb₂O₅, SrTa₂O₆, LaLuO₃ and a bismuth borate.", "electronic_dielectric_constant": 4.29, "static_dielectric_constant": 25.5, "mean_born_charges_e": {"La": 4.04, "O": -2.67, "Zr": 4.62}}, "notes_on_the_results": {"remarks": ["4 of the 6 melts showed Bragg peaks at first, and ended amorphous only when cooled again, faster."]}, "run_times": ["r²SCAN+rVV10 relaxation, perturbation theory with a field and Allen–Feldman sums in our DFT code, 6 runs (101 atoms): 766 to 997 s each on 16 vCPUs (AMD EPYC)."]}